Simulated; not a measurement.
{"formula": "Rb3CeHo3Se8", "space_group": "R-3m", "property": "effective masses", "method": {"name": "r²SCAN+rVV10 without spin–orbit coupling or phonons, as the bare bands' conductivity masses, averaged over each edge's carriers at 300 K", "program": "Our DFT code and BoltzTraP2 26.3.1"}, "notes": ["A carrier's mass is the harmonic mean over directions.", "The distance to the next band is the least at one k-point, among the states within 0.1 eV of the edge.", "A density-of-states mass gives the effective density of states at 300 K, and can lie under the conductivity mass where a band isn't parabolic.", "Real 4f levels, which are left out, can lie within the gap, and then take the place of a band edge.", "Spin–orbit coupling splits a degenerate valence top, and can make the holes' density-of-states mass lighter.", "Values are capped at 50 mₑ. A heavier mass is only rough, and the interpolation's noise can make it far too light.", "Coordinates of k are in the reciprocal axes of the conventional cell.", "The remaining notes are on the crystal's structure and ground state.", "Ho is calculated as trivalent, with its 4f electrons held in the core, so their moment and levels are left out. Its PAW file is pslibrary's, regenerated with an added f projector that was set by agreement with VASP.", "r²SCAN leaves the 4f electron of trivalent Ce at the Fermi level, which can make an insulator a metal. A partly filled 4f shell has several states in r²SCAN, and a calculation can end in one that is up to 0.1 eV per atom above the lowest."], "caution": "Some of these results are doubtful; see the notes after them.", "structure": {"cell": {"a": 8.293, "c": 23.971}, "sites": [["Rb", "9d", 0.5, 0, 0.5], ["Ce", "3a", 0, 0, 0], ["Ho", "9e", 0.5, 0, 0], ["Se", "6c", 0, 0, 0.2683], ["Se", "18h", 0.1659, 0.8341, 0.6019]], "relaxed_in": "r²SCAN+rVV10", "starting_structure": "a calculated one from the Alexandria database"}, "values": {"electron_mass_mₑ": "over 50", "electron_masses_by_direction_mₑ": {"in the ab plane": "over 50", "along c": "over 50"}, "electron_density_of_states_mass_mₑ": 29, "effective_density_of_conduction_states_at_300_K_per_cm3": 3.9e+21, "conduction_bottom_at": "zone-boundary point k = (0, 0, 1.5)", "distance_to_the_next_conduction_band_eV": 0.18, "hole_mass_mₑ": 1.1, "hole_masses_by_direction_mₑ": {"in the ab plane": 0.73, "along c": 11}, "hole_density_of_states_mass_mₑ": 2.3, "effective_density_of_valence_states_at_300_K_per_cm3": 8.8e+19, "valence_top_at": "Γ", "distance_to_the_next_valence_band_eV": 0.0}, "ground_state": {"method": "r²SCAN+rVV10", "program": "our DFT code", "energy_above_hull_meV_per_atom": 24, "magnetic_order_without_the_4f_moments_of_Ho": "none"}, "notes_on_the_results": {"notes": ["The conduction band comes within 0.02 eV of its bottom at Γ too.", "Electrons, whose edge lies at the zone-boundary point k = (0, 0, 1.5): 2000 mₑ in the ab plane and 17000 along c, with a harmonic mean of 2900. Their band comes within 0.02 eV of that edge at Γ, where the gap counts as direct. Their density-of-states mass, with all bands and valleys, is 28.8 mₑ. At the edge's own wavevector, the next band lies 0.21 eV higher. Among the states within 0.1 eV of the edge, that vertical distance falls to about 0.18 eV.", "Two bands meet at the valence top, to within 5 meV.", "HSE06 puts a band edge in another valley, so the masses may differ from these.", "The gap of these bands, 1.06 eV, is well under HSE06's, 1.95, so their edges may be other states than the real ones, or have other shapes.", "The conduction band may be cerium's 4f, which r²SCAN misplaces.", "The remaining notes are on the crystal's structure and ground state.", "At its size, the gap in r²SCAN+rVV10 is typically 20 to 40% too narrow, by our tests, and can be under half the real one.", "Its Ce comes out tetravalent, with no moment, which is doubtful in a compound without N, O, F or Cl: in our tests Ce was trivalent in all 30 such compounds that had a gap and a measured structure, though most of their formulas ask for that. So the real crystal, if it exists, may have moments on Ce, and then a narrower gap or none, whatever the method's usual error."], "on_the_method": {"known_error": "We have no test on bands as narrow as its electrons', whose masses depend strongly on the functional, and whose real carriers often hop as small polarons."}}, "run_times": {"this_property": ["Our DFT code, r²SCAN+rVV10 single point with band energies, 6 runs (15 atoms, 25 k-points): from 10 s (bands at 19 k-points) to 62 s (bands at 320 k-points) on 16 vCPUs (Intel Xeon), summing to 3.4 min.", "Our DFT code, r²SCAN+rVV10 single point with band energies (15 atoms, 25 k-points, bands at 1 k-point): 23 s on 4 vCPUs (Intel Xeon).", "BoltzTraP2, band interpolation and Boltzmann transport (15 atoms, 12 bands, 298 irreducible k-points): 11 s on 4 vCPUs (Intel Xeon).", "Together these used 56 vCPU-minutes."]}}